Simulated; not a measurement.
{"formula": "Rb3NaBe2F8", "space_group": "P-3m1", "property": "Seebeck coefficient against doping and temperature", "of": {"carriers": "electrons"}, "method": {"name": "Boltzmann equation at a constant relaxation time, on r²SCAN's bands with spin–orbit coupling", "program": "The DFT code and BoltzTraP2 26.3.1", "known_error": "In our only tests with gaps over 1 eV in r²SCAN, on three oxides and TiCoSb, whose gaps reach 2.2 eV, it fell short of all 14 measured coefficients, typically by a third."}, "notes": ["BoltzTraP2 interpolated the bands from 49 k-points that symmetry leaves distinct, and misses further points near the edges by about 1 meV.", "Each mass is that of one parabolic band with as many electrons and the same conductivity or Seebeck coefficient.", "The values without an axis are for grains of all orientations side by side.", "While one sign of carrier conducts, the coefficient depends on how the relaxation time changes with energy, and not on its length. The second set of values has scattering in proportion to the density of states, which in doped crystals missed measurements by more, nearly always falling short, and sometimes had the wrong sign.", "The highest power factor is sought among the dopings of 10¹⁷ to 10²¹ per cm³ that give the coefficient the carriers' own sign, and leave the Fermi level within 0.5 eV of the gap.", "Doping only moves the Fermi level in the static crystal's bands, which is crude at 10²¹ per cm³. Phonon drag and polarons are left out, and whether the crystal can be so doped or so heated isn't calculated.", "The remaining notes are on the crystal's structure and ground state.", "The gap of a halide in r²SCAN is typically 25 to 35% too narrow, by our tests."], "caution": "Some of these results are doubtful; see the notes after them.", "values": {"net_doping_per_cm3": [1e+18, 1e+19, 1e+20, 1e+21], "seebeck_coefficient_microvolt_per_K": {"300 K": [-411, -219, -71, null], "600 K": [-500, -304, -129, null], "900 K": [-554, -357, -172, null]}, "seebeck_coefficient_with_scattering_by_density_of_states_microvolt_per_K": {"300 K": [-362, -177, -47, null], "600 K": [-453, -259, -93, null], "900 K": [-505, -309, -131, null]}, "seebeck_coefficient_by_axis_microvolt_per_K": {"a": {"300 K": [-411, -219, -71, null], "600 K": [-500, -305, -129, null], "900 K": [-554, -357, -172, null]}, "c": {"300 K": [-411, -219, -70, null], "600 K": [-499, -304, -128, null], "900 K": [-553, -356, -172, null]}}, "conductivity_over_relaxation_time_1e18_per_ohm_m_s": {"300 K": [0.053, 0.53, 5.2, null], "600 K": [0.052, 0.52, 5.1, null], "900 K": [0.051, 0.51, 5.0, null]}, "conductivity_over_relaxation_time_by_axis_1e18_per_ohm_m_s": {"a": {"300 K": [0.054, 0.54, 5.2, null], "600 K": [0.053, 0.53, 5.2, null], "900 K": [0.052, 0.52, 5.1, null]}, "c": {"300 K": [0.052, 0.52, 5.0, null], "600 K": [0.051, 0.51, 4.9, null], "900 K": [0.05, 0.5, 4.9, null]}}, "fermi_level_above_the_conduction_band_bottom_eV": {"300 K": [-0.06, 0.01, 0.14, null], "600 K": [-0.17, -0.05, 0.13, null], "900 K": [-0.31, -0.12, 0.1, null]}, "conductivity_mass_in_electron_masses": {"300 K": [0.53, 0.53, 0.55, null], "600 K": [0.54, 0.54, 0.55, null], "900 K": [0.55, 0.55, 0.56, null]}, "seebeck_mass_in_electron_masses": {"300 K": [0.53, 0.52, 0.53, null], "600 K": [0.53, 0.53, 0.53, null], "900 K": [0.53, 0.53, 0.54, null]}, "highest_power_factor_over_relaxation_time_1e10_W_per_m_K2_s": {"300 K": 3.0, "600 K": 8.5, "900 K": 16}, "doping_at_that_power_factor_per_cm3": {"300 K": 3e+19, "600 K": 1e+20, "900 K": 2e+20}, "seebeck_coefficient_at_that_power_factor_microvolt_per_K": {"300 K": -130, "600 K": -131, "900 K": -132}, "gap_of_these_bands_eV": 7.77}, "structure": {"cell": {"a": 5.722, "c": 7.452}, "sites": [["Rb", "1a", 0, 0, 0], ["Rb", "2d", "1/3", "2/3", 0.3232], ["Na", "1b", 0, 0, 0.5], ["Be", "2d", "1/3", "2/3", 0.7585], ["F", "2d", "1/3", "2/3", 0.9617], ["F", "6i", 0.1857, 0.8143, 0.6816]], "relaxed_in": "r²SCAN", "starting_structure": "a measured one from the Crystallography Open Database"}, "ground_state": {"method": "r²SCAN", "program": "dft", "energy_above_hull_meV_per_atom": 0, "magnetic_order": "none"}, "notes_on_the_results": {"notes": ["The bands have a gap of 7.77 eV, against a gap of 7.77 eV without spin–orbit coupling.", "Within 0.3 eV of their bottom, the conduction bands have minima at Γ (one valley).", "A null Seebeck coefficient at one doping is where the Fermi level would lie over 0.5 eV beyond the gap, which wasn't calculated."]}, "run_times": {"this_property": ["r²SCAN+SOC single point with band energies, 3 runs (14 atoms, 48 k-points): from 5 s (bands at 3 k-points) to 13 s (bands at 55 k-points) on 16 vCPUs (AMD EPYC), summing to 24 s.", "BoltzTraP2, band interpolation and Boltzmann transport (14 atoms, 15 bands, 49 irreducible k-points): 6 s on 4 vCPUs (Intel Xeon).", "BoltzTraP2, band interpolation and search for valleys (14 atoms, 15 bands, 49 irreducible k-points): 2 s on 4 vCPUs (Intel Xeon).", "Together these used 6.9 vCPU-minutes."]}}